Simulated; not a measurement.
{"formula": "MgHf2O5", "space_group": "Cmcm", "property": "point defect", "of": {"defect": "F on O's site", "site": ["O", "8f", 0, 0.0491, 0.1136]}, "method": {"name": "r²SCAN supercell at one k-point, searched from several starting structures in PBEsol, relaxed in VASP, given its energies by single points in our DFT code, corrected for its size, and set against HSE06's band edges", "program": "VASP 6.6.1 for the supercells' structures, with our DFT code for their energies, our DFT code for the band edges and the permittivity, and pydefect 0.10.1 for the correction", "known_error": "Twenty donors' levels were 0.15 eV from measured ones on average, but the seven deeper than 0.1 eV were 0.4 off and the worst 1.4; formation energies were 0.5 eV off for Schottky and Frenkel pairs, nearly all in halides, and a like calculation of neutral oxygen vacancies was 0.8 eV off. All those tests but the oxygen vacancies' had VASP's energies for the supercells, and not our DFT code's. The cells weren't relaxed again in our DFT code, which would usually change the energies only slightly. A capture's relaxation and emission peak are more sensitive to that."}, "notes": ["The remaining notes are on the crystal's structure and ground state.", "The gap in r²SCAN is typically 20 to 30% too narrow, by our tests."], "caution": "Some of these results are doubtful; see the notes after them.", "values": {"host_band_gap_eV": 6.45, "stable_charges": [1, 0, -1], "transition_levels": [{"charges": "+1/0", "above_valence_band_eV": 5.47, "below_conduction_band_eV": 0.98, "kind": "electron localised at the defect"}, {"charges": "0/-1", "above_valence_band_eV": null, "below_conduction_band_eV": null}], "formation_energy_with_fermi_level_at_valence_band_top_eV": {"+1": -4.01, "0": 1.46, "-1": 7.31}, "formation_energy_with_fermi_level_in_mid_gap_eV": -0.79, "growth_for_these_energies": {"favours_the_defect": "most", "chemical_potentials_from_elements_at_0_K_eV": {"F": -5.62, "O": -5.67}, "in_equilibrium_with": ["the phases into which the crystal would decompose, in its place", "solid HfO₂ from the Materials Project", "solid MgO from the Materials Project", "solid MgF₂ from the Materials Project", "solid Hf₆O (structure by analogy)"]}, "unpaired_electrons": {"+1": 0, "0": 1, "-1": 0}, "capture_of_a_carrier": {"charge_before": 0, "captures": "hole", "zero_phonon_line_eV": 5.47, "relaxation_energy_eV": 1.17, "mean_phonon_energy_meV": 71, "huang_rhys_factor": 16.4, "classical_barrier_to_nonradiative_capture_eV": 3.95, "emission_peak_if_radiative_eV": 4.3, "emission_width_at_300_K_eV": 0.73}}, "structure": {"cell": {"a": 3.953, "b": 10.297, "c": 10.407}, "sites": [["Mg", "4c", 0, 0.1854, 0.25], ["Hf", "8f", 0, 0.1369, 0.5684], ["O", "4c", 0, 0.7717, 0.25], ["O", "8f", 0, 0.0491, 0.1136], ["O", "8f", 0, 0.3063, 0.0672]], "relaxed_in": "r²SCAN", "starting_structure": "a guess, made by putting other elements into another crystal's structure, and relaxing or resizing it with learned potentials"}, "ground_state": {"method": "r²SCAN", "program": "our DFT code", "energy_above_hull_meV_per_atom": 42, "magnetic_order": "none"}, "notes_on_the_results": {"notes": ["Charges from +1 to −1 were calculated, in a supercell of 80 atoms whose images lie 10.3 Å apart. There, at one mean-value k-point, away from Γ, VASP relaxed 14 defect structures with PBEsol, and then, with r²SCAN, the best at each charge that the defect held. A relaxation stops, often at its first step in the second functional, once it is predicted to gain under 4 meV more in the first or 8 meV in the second, and that gain is counted. One that runs out of steps may have up to 50 meV left. The size correction (after Kumagai and Oba) uses a static permittivity of 11.0 to 13.0 by axis. Of three sites it is on the one that is lowest at a charge of +1, by 0.14 and 0.58 eV in PBEsol. Its other charges were started only there, and on another site its levels may differ.", "Aligned by the mean electrostatic potential, HSE06's valence-band top lies 0.73 eV below r²SCAN's, and its conduction-band bottom 0.25 eV above r²SCAN's, whose gap is 5.47 eV with the supercell's settings. These values leave out spin–orbit coupling, which hardly changes the ground state's gap. Unless it is said below, a deep level stays put while those edges move, so its depth changes by that edge's shift.", "The formation energies and levels are from single points in our DFT code with r²SCAN, at the same k-point, on the structures that VASP relaxed: the perfect cell's and the defect's at charges of +1, 0 and −1, and also as the trapped electron distorts it. The elements' energies are our DFT code's too, as the chemical potentials are. The structures, the spins, the orbitals that decide which states count and the relaxation that follows a capture are VASP's. So are r²SCAN's own gap and band edges above, and the energy by which the perfect crystal traps a carrier, which therefore compares only roughly with the energies here.", "At the level (+1/0) the electron is localised on a single Hf (one with 1 F and 5 O neighbours). Its energy is taken from the orbital that it fills, in the distorted cell with that orbital empty, since r²SCAN would spread it out, and moves with the conduction-band bottom from r²SCAN to HSE06. The level (0/−1) isn't settled, since if the localised electron comes out too deep, it comes out too near the conduction band. The crossing (+1/−1) doesn't depend on that, and lies 5.66 eV above the valence-band top.", "At a charge of +1, it has 1 Mg at 2.08 Å and 2 Hf at 2.11 to 2.31 Å, where O had 2 Hf at 1.97 to 2.10 Å and 1 Mg at 2.00 Å. At a charge of −1, it has 1 Mg at 2.13 Å and 2 Hf at 2.19 to 2.39 Å, where O had 2 Hf at 1.97 to 2.10 Å and 1 Mg at 2.00 Å, and lies 1.1 Å off the site. At a charge of 0 the defect has the localised electron. 63% of its orbital is on one Hf, with 16% in all on two more Hf nearby. The first Hf's 5 bonds to O, of 2.03 to 2.08 Å, lengthen by between 0.00 and 0.08 Å, and its bond to F, of 2.11 Å, lengthens by 0.11 Å.", "These energies put the crystal 42 meV per atom above its competing phases of other formulas, so it is taken as level with them, which narrows the chemical potentials' range or fixes them.", "At a charge of 0 the defect can capture a hole from the valence-band top, which frees 5.47 eV. The atoms then move, by 2.4 amu^½ Å in mass-weighted distance, and give 1.17 eV to phonons, so the emission peaks at 4.30 eV. Of that relaxation, 0.37 eV is the correction for the cell's size, mostly for the ions' polarisation beyond it. The motion and its forces are only those within the cell. By the forces that set off that motion, the phonons' mean energy is 71 meV, and so the Huang–Rhys factor is 16. That makes the band 0.68 eV wide at half its height in the cold, and 0.73 eV at 300 K. The two states' parabolas cross 3.9 eV up, which is the classical barrier to capture without light. Any error in HSE06's gap passes into these energies. Stiff modes rule the phonons' mean energy, so the Huang–Rhys factor is a lower bound. The hole is taken from its band's edge, though by this method it first traps itself in this crystal, by 0.79 eV, which would lower the zero-phonon line by as much. In our tests in GaN, this method's emission peaks were 0.15 to 0.9 eV too low.", "By this method an electron also traps itself in the perfect crystal, by 0.32 eV, so no more than the rest of its depth binds it to the defect.", "These numbers aren't settled, and are only for information. Counted from the valence-band top, the runs put the level (0/−1) at 5.85 eV.", "F₂ and O₂ are taken as no richer than at 1000 K and 1 bar, and all else is at 0 K. With the Fermi level less than 4.01 eV above the valence-band top its energy is below zero, so it would form until it had pushed the Fermi level back.", "The charge 0 is stable by only 0.19 eV, which is within this method's error, so it may not be stable at all. Only the nearest neighbours are listed, so longer bonds may be left out. HSE06 often makes so wide a gap too narrow, by a few tenths of an eV or, in the widest, by over 2 eV, so levels may lie further from one edge or both than is given, and one just inside the true gap may be missed. The edges' error also passes into the formation energies of charged states, and of those with a shallow or localised carrier."]}, "run_times": {"this_property": ["Our DFT code, r²SCAN single point, 6 runs: from 11 s (16 atoms, 48 k-points) to 7.3 min (80 atoms, 1 k-point, spin-polarised) on 4 vCPUs, summing to 17 min.", "Our DFT code, HSE06 single point with band energies (16 atoms, 24 k-points, bands at 2 k-points): 48 s on 16 vCPUs (AMD EPYC).", "Our DFT code, r²SCAN single point with band energies, 2 runs (16 atoms, 96 k-points): 11 s (bands at 4 k-points) and 37 s (bands at 15 k-points) on 4 vCPUs.", "Our DFT code, r²SCAN DFPT Γ-point phonons, permittivity and Born charges with their ground state (16 atoms, 48 k-points, further k-points of its own for the field's response): 34 s on 16 vCPUs (AMD EPYC).", "pydefect, finite-size charge corrections, 20 runs: 2 to 4 s each on 4 vCPUs (AMD EPYC), summing to 60 s.", "Its runs, timed or not, include those on the perfect crystal, and any on an element, but not those behind its hull of competing phases."]}}